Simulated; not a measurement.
{"series": "Responses to fields and strains: Fluorite oxides with 2 Ba on cation sites and 2 anion vacancies, in a cell of 32 formula units, as a (111) film at -2% strain", "what_changes": "the host", "about": "These values are gathered from the members' own records, and the series may have further members that aren't given here. A pair of members is compared in the methods that have both. The methods disagree on it if two put it in opposite orders, each by more than any stated margin, and it's otherwise too close to tell if one is within that margin. Signs are counted likewise. A percentage is null where the mean size is within the margin. Agreement between methods doesn't show that they're right.", "quantities": [{"quantity": "the polar phase's static permittivity normal to the film", "methods_and_checks": ["DFT, for one domain at 0 K, from structures that the learned potential PET-MAD proposed. Each functional has its own relaxations. Against measurements, the static permittivity of stress-free cells in r²SCAN+rVV10 had errors of −31 to +145% (8 values) in HfO2 and its alloys and −11 to +27% (6 values) in ZrO2 and its alloys."], "members": [{"member": "Hf0.5Zr0.5O2", "r²SCAN+rVV10": 25.4, "r²SCAN": 27.0, "PBEsol": 29.2, "LDA": 24.7}, {"member": "HfO2", "r²SCAN+rVV10": 23.3, "r²SCAN": 25.2, "PBEsol": 27.2, "LDA": 22.9}, {"member": "ZrO2", "r²SCAN+rVV10": 28.6, "r²SCAN": 29.9, "PBEsol": 32.1, "LDA": 27.1}], "agreement": {"margin": 0.3, "all methods": {"on_each_member's_sign": {"agree": 3, "disagree": 0}, "on_each_pair's_order": {"agree": 3, "disagree": 0}}, "r²SCAN against r²SCAN+rVV10": {"on_each_member's_sign": {"agree": 3, "disagree": 0}, "on_each_pair's_order": {"agree": 3, "disagree": 0}, "mean_difference": 1.6, "mean_absolute_difference_as_percent_of_the_mean_size": 6.2, "mean_absolute_difference_in_changes_between_members_as_percent_of_their_mean_size": 11.3}, "PBEsol against r²SCAN+rVV10": {"on_each_member's_sign": {"agree": 3, "disagree": 0}, "on_each_pair's_order": {"agree": 3, "disagree": 0}, "mean_difference": 3.73, "mean_absolute_difference_as_percent_of_the_mean_size": 14.5, "mean_absolute_difference_in_changes_between_members_as_percent_of_their_mean_size": 7.5}, "LDA against r²SCAN+rVV10": {"on_each_member's_sign": {"agree": 3, "disagree": 0}, "on_each_pair's_order": {"agree": 3, "disagree": 0}, "mean_difference": -0.867, "mean_absolute_difference_as_percent_of_the_mean_size": 3.4, "mean_absolute_difference_in_changes_between_members_as_percent_of_their_mean_size": 20.8}}}, {"quantity": "the polar phase's e33, in C/m²", "methods_and_checks": ["DFT, for one domain at 0 K, from structures that the learned potential PET-MAD proposed. Each functional has its own relaxations. Signs are for an axis along the polarisation, as counted from the fluorite structure. This quantity wasn't checked against measurements in HfO2 or ZrO2."], "members": [{"member": "Hf0.5Zr0.5O2", "r²SCAN": -2.14, "PBEsol": -2.83, "LDA": -2.71}, {"member": "HfO2", "r²SCAN": -2.06, "PBEsol": -2.64, "LDA": -2.3}, {"member": "ZrO2", "r²SCAN": -2.26, "PBEsol": -2.93, "LDA": -3.01}]}, {"quantity": "the polar phase's d33 with its plane clamped, in pm/V", "methods_and_checks": ["DFT, for one domain at 0 K, from structures that the learned potential PET-MAD proposed. Each functional has its own relaxations. Signs are for an axis along the polarisation, as counted from the fluorite structure. This quantity wasn't checked against measurements in HfO2 or ZrO2."], "members": [{"member": "Hf0.5Zr0.5O2", "r²SCAN": -11.79, "PBEsol": -18.96, "LDA": -7.69}, {"member": "HfO2", "r²SCAN": -12.66, "PBEsol": -19.92, "LDA": -5.77}, {"member": "ZrO2", "r²SCAN": -12.11, "PBEsol": -16.48, "LDA": -8.8}]}, {"quantity": "the tetragonal phase's static permittivity normal to the film, with its fourfold axis at about 55° to the film's normal", "methods_and_checks": ["DFT, for one domain at 0 K, from structures that the learned potential PET-MAD proposed. Each functional has its own relaxations. Against measurements, the static permittivity of stress-free cells in r²SCAN+rVV10 had errors of −31 to +145% (8 values) in HfO2 and its alloys and −11 to +27% (6 values) in ZrO2 and its alloys."], "members": [{"member": "Hf0.5Zr0.5O2", "note": "In every method the tetragonal cell has distorted with the cell's own period, and only 18 to 27% of the Hf and Zr that could have eight bonds keep them. That can halve its permittivity.", "r²SCAN+rVV10": 26.1, "r²SCAN": 26.4, "PBEsol": 27.2, "LDA": 27.0}, {"member": "ZrO2", "note": "In every method the tetragonal cell has distorted with the cell's own period, and only 22 to 62% of the Hf and Zr that could have eight bonds keep them. That can halve its permittivity.", "r²SCAN": 32.2, "PBEsol": 35.8, "LDA": 35.4}]}, {"quantity": "the monoclinic phase's static permittivity normal to the film, with its long axis (when stress-free) at about 55° to the film's normal, its twofold axis at about 55° to the film's normal and the normal within its acute angle", "methods_and_checks": ["DFT, for one domain at 0 K, from structures that the learned potential PET-MAD proposed. Each functional has its own relaxations. Against measurements, the static permittivity of stress-free cells in r²SCAN+rVV10 had errors of −31 to +145% (8 values) in HfO2 and its alloys and −11 to +27% (6 values) in ZrO2 and its alloys."], "members": [{"member": "Hf0.5Zr0.5O2", "r²SCAN+rVV10": 19.7, "r²SCAN": 20.4, "PBEsol": 20.9, "LDA": 19.7}, {"member": "HfO2", "note": "In every method the monoclinic cell lies 33 to 38% of the way from the pure phase to the tetragonal phase, so its permittivity can be far from an undistorted one's.", "r²SCAN+rVV10": 19.9, "r²SCAN": 19.9, "PBEsol": 20.4}, {"member": "ZrO2", "r²SCAN+rVV10": 21.4, "r²SCAN": 21.8, "PBEsol": 22.4, "LDA": 21.2}], "agreement": {"margin": 0.2, "all methods": {"on_each_member's_sign": {"agree": 3, "disagree": 0}, "on_each_pair's_order": {"agree": 2, "disagree": 0, "too_close_to_tell": 1}}, "r²SCAN against r²SCAN+rVV10": {"on_each_member's_sign": {"agree": 3, "disagree": 0}, "on_each_pair's_order": {"agree": 2, "disagree": 0, "too_close_to_tell": 1}, "mean_difference": 0.367, "mean_absolute_difference_as_percent_of_the_mean_size": 1.8, "mean_absolute_difference_in_changes_between_members_as_percent_of_their_mean_size": 41.2}, "PBEsol against r²SCAN+rVV10": {"on_each_member's_sign": {"agree": 3, "disagree": 0}, "on_each_pair's_order": {"agree": 2, "disagree": 0, "too_close_to_tell": 1}, "mean_difference": 0.9, "mean_absolute_difference_as_percent_of_the_mean_size": 4.4, "mean_absolute_difference_in_changes_between_members_as_percent_of_their_mean_size": 41.2}, "LDA against r²SCAN+rVV10": {"on_each_member's_sign": {"agree": 2, "disagree": 0}, "on_each_pair's_order": {"agree": 1, "disagree": 0}, "mean_difference": -0.1, "mean_absolute_difference_as_percent_of_the_mean_size": 0.5, "mean_absolute_difference_in_changes_between_members_as_percent_of_their_mean_size": 11.8}}}]}